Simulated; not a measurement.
{"formula": "ThGeO4", "space_group": "I4_1/amd", "property": "lattice thermal conductivity", "of": {"temperature_K": 600}, "method": {"name": "the phonons' Boltzmann equation with three-phonon, four-phonon and isotope scattering, and wave-like tunnelling between branches, on forces from r²SCAN", "program": "The DFT code, phono3py 4.13 and FourPhonon 1.3, with our own scripts for the force constants", "known_error": "In our test of r²SCAN near 300 K on 44 crystals that are bonded in three dimensions, it lay typically 13% above single crystals' measured values and 50% above polycrystals', and one in ten was off by a factor of 2."}, "notes": ["The conductivity is a mean over directions, for the perfect lattice as it is at 0 K, whether or not that survives to this temperature.", "The force constants were fitted to the forces in 76 randomly displaced supercells, with Born charges found by perturbation theory with r²SCAN.", "The strongest bonds set the cubic forces' share, which says little of a loosely held atom.", "The carriers' medians are weighted by the heat that each mode carries, and that of the free path needn't be the product of the other two. These medians follow whichever modes still carry the heat, so more scattering can raise them.", "Branches are counted from the lowest at each wavevector.", "The phonons' mesh has 686 wavevectors, and a listed mode's share of the heat is that of all its equivalent wavevectors together. The modes nearest Γ also stand for the longer waves that the mesh misses, so their shares, and those of the lowest frequencies, depend on the mesh.", "Tunnelling between branches is in the conductivity, and is left out of the shares of the heat and of the medians.", "Wavevectors q are in the reciprocal axes of the conventional cell.", "The vibrations are calculated without spin–orbit coupling, which can shift them with such heavy atoms.", "The remaining notes are on the crystal's structure and ground state.", "The gap in r²SCAN is typically 20 to 30% too narrow, by our tests."], "values": {"conductivity_W_per_m_K": 5.5, "conductivity_by_axis_W_per_m_K": {"a": 5.2, "b": 5.2, "c": 6.0}, "isotopically_pure_conductivity_W_per_m_K": 5.5, "conductivity_in_100_nm_grains_W_per_m_K": 4.0, "conductivity_by_axis_within_one_100_nm_grain_W_per_m_K": {"a": 3.9, "b": 3.9, "c": 4.2}, "frequency_below_which_heat_is_carried_in_100_nm_grains_cm-1": {"50%": 66, "90%": 279}, "percent_of_heat_by_the_lowest_three_branches_in_100_nm_grains": 69, "lattice_thermal_diffusivity_mm2_per_s": 2.1, "isochoric_heat_capacity_MJ_per_m3_K": 2.65, "heat_carriers": {"median_free_path_nm": 25, "median_speed_km_per_s": 2.8, "median_lifetime_ps": 7.7, "percent_of_heat_capacity_that_carries_half_the_heat": 1.2}, "frequency_below_which_heat_is_carried_cm-1": {"50%": 58, "90%": 179}, "percent_of_heat_by_frequency_cm-1": {"0 to 50": 37, "50 to 100": 40, "100 to 150": 11, "150 to 200": 3, "200 to 250": 1, "250 to 300": 1, "300 to 350": 1, "350 to 400": 1, "over 400": 5}, "percent_of_heat_by_branch": {"1": 34, "2": 26, "3": 17, "4": 3, "5": 3, "6": 2, "7 to 36": 15}, "modes_that_carry_the_most_heat": [{"branch": 2, "at": "q = (1/7, 0, 0)", "equivalent_wavevectors": 4, "frequency_cm-1": 18, "speed_km_per_s": 2.8, "lifetime_ps": 93, "percent_of_heat": 3.5}, {"branch": 1, "at": "q = (1/7, 0, 0)", "equivalent_wavevectors": 4, "frequency_cm-1": 10, "speed_km_per_s": 1.5, "lifetime_ps": 280, "percent_of_heat": 3.2}, {"branch": 3, "at": "q = (1/7, 0, 1/7)", "equivalent_wavevectors": 8, "frequency_cm-1": 60, "speed_km_per_s": 5.9, "lifetime_ps": 10, "percent_of_heat": 3.1}, {"branch": 1, "at": "q = (1/7, 0, 1/7)", "equivalent_wavevectors": 8, "frequency_cm-1": 23, "speed_km_per_s": 2.5, "lifetime_ps": 56, "percent_of_heat": 3.1}, {"branch": 3, "at": "q = (0, 0, 1/7)", "equivalent_wavevectors": 2, "frequency_cm-1": 51, "speed_km_per_s": 6.8, "lifetime_ps": 21, "percent_of_heat": 2.7}, {"branch": 2, "at": "q = (1/7, 0, 1/7)", "equivalent_wavevectors": 8, "frequency_cm-1": 36, "speed_km_per_s": 3.6, "lifetime_ps": 23, "percent_of_heat": 2.7}, {"branch": 3, "at": "q = (1/7, 0, 0)", "equivalent_wavevectors": 4, "frequency_cm-1": 41, "speed_km_per_s": 6.1, "lifetime_ps": 13, "percent_of_heat": 2.4}, {"branch": 3, "at": "q = (1/7, 1/7, 1/7)", "equivalent_wavevectors": 8, "frequency_cm-1": 66, "speed_km_per_s": 5.4, "lifetime_ps": 8.9, "percent_of_heat": 2.0}], "heat_capacity_weighted_anharmonic_linewidth_percent_of_frequency": 2.9, "cubic_forces_at_classical_thermal_displacements_percent_of_harmonic": 20, "four_phonon_percent_of_heat_carrying_phonons_scattering": 8, "tunnelling_percent_of_conductivity": 8}, "structure": {"origin_choice": 2, "cell": {"a": 7.258, "c": 6.556}, "sites": [["Th", "4a", 0, 0.75, 0.125], ["Ge", "4b", 0, 0.25, 0.375], ["O", "16h", 0, 0.0682, 0.1981]], "relaxed_in": "r²SCAN", "starting_structure": "a measured one from the Crystallography Open Database"}, "ground_state": {"method": "r²SCAN", "program": "dft", "energy_above_hull_meV_per_atom": 0, "magnetic_order": "none"}, "notes_on_the_results": {"notes": ["The conductivity would be 9% higher without four-phonon scattering, and 1% higher in the relaxation-time approximation.", "Our own correction for the longest sound waves, which phono3py's mesh samples poorly, gives 11% of the conductivity.", "The grains' walls are taken to scatter every phonon. The conductivity in grains includes 0.42 W/(m K) of tunnelling, which was calculated again with the walls' scattering added to the modes' widths. The values by axis within one grain include tunnelling.", "Tunnelling isn't calculated again for the mean values without four-phonon scattering and with one isotope of each element, but is held at 0.42 W/(m K).", "By the fitted force constants, the lowest optical mode at Γ is 107 cm⁻¹, moving the atoms mostly perpendicular to c, with 100% of its kinetic energy on O; and the lowest mode of the waves that double the cell, at the zone-boundary point q = (0, 0, 1), is 43 cm⁻¹, moving the atoms mostly perpendicular to c, with 73% of its kinetic energy on Th, 17% on Ge and 11% on O. A mode can be low because its atoms are heavy, so these shares needn't show which atom is held most loosely.", "A separate calculation of its harmonic spectrum, by frozen waves, found no imaginary mode at its own wavevectors."]}, "run_times": {"this_property": ["Drawing of randomly displaced supercells: 1 s on 4 vCPUs (Intel Xeon).", "r²SCAN single point, 74 runs: from 7 s (36 atoms, 2×2×2 k-mesh) to 63 s (48 atoms, 2×2×2 k-mesh) on 4 vCPUs, summing to 29 min.", "r²SCAN single point, 6 runs (60 atoms, 2×2×2 k-mesh): 8 to 15 s each on 16 vCPUs (AMD EPYC), summing to 67 s.", "r²SCAN DFPT permittivity and Born charges with their ground state (12 atoms, 4×4×4 k-mesh, further k-points of its own for the field's response): 8 s on 16 vCPUs (AMD EPYC).", "phono3py and FourPhonon, phonon Boltzmann transport with three-phonon scattering and randomly sampled four-phonon processes, after a fit of force constants to given forces (12 atoms, 686 three-phonon q-points): 3.2 min on 16 vCPUs (AMD EPYC).", "Together these used 3.1 vCPU-hours."]}}